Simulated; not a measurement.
{"film": "NbSi2", "face": "NbSi₂(10-12)", "precursor": "Nb(CH3)3Cl2", "co_reactants": ["SiH4", "H2"], "about": "A calculated cycle of thermal atomic layer deposition (ALD), in growth on one face of the film itself, so it says nothing of nucleation on another material. Its values are calculated, and use a measurement only where they say so. The precursor and the process may never have been tried, and volatility wasn't calculated. * marks an adsorbed species, (g) a gas and (s) a solid. Formulas show which atoms are joined, and no multiple bonds.", "caveat": "In rev-vdW-DF2's tests of this slab with Cl, CO and an adatom, a finer k-mesh than the energies' moved an energy of adsorption by up to 0.006 eV (0.5%), a wider cell (where the site was the same) by 0.01 eV (1.0%), and more held layers by 0.03 eV (2.5%), where the percentages are of those energies' mean size.", "series": ["Thermal ALD on NbSi₂(10-12) with SiH4 and then H2, in which the metal's precursor changes", "Thermal ALD on NbSi₂(10-12) from Nb(CH3)3Cl2, in which the co-reactant changes", "Thermal ALD from Nb(CH3)3Cl2 and SiH4 and then H2, in which the film or its face changes"], "method": {"slab": "The slab was cut from the crystal at rev-vdW-DF2's lattice (a = 4.810, c = 6.607 Å), and is 7.6 Å thick, with its lowest 52% of atoms held and Si outermost. In rev-vdW-DF2 it had the lowest surface energy, by only 1 to 3%, of 24 endings of 6 low-index faces that aren't polar, each in its smallest cell, at chemical potentials midway between those of the film's equilibria with its two neighbouring solids.", "dft": "Plane-wave PAW DFT in our DFT code. Each adsorbed fragment and each step was calculated alone on a slab about 11 to 14 Å wide. Learned potentials proposed poses and paths, and rev-vdW-DF2 gave the structures and the adsorbates' harmonic vibrations. r²SCAN+rVV10, optB88-vdW and RPBE are single points on those. optB88-vdW is close kin to rev-vdW-DF2, so their agreement shows little. RPBE has no dispersion, and can leave a molecule unbound on those structures, which acts as a false barrier to its landing, so its kinetics means little for bulky precursors.", "network": "The steps were listed by rule: the loss of each ligand, the scissions of small fragments, chosen transfers of H and of ligands, and the ways to volatile products. A step outside that list may be faster. A metal complex or silane that any of our cycles doses is taken only in the pose in which it lands, even where a step makes it on the face. Some have a form that is lower by 0.2 to about 2 eV, so such a step can be far too slow. No step here joins C* to C2*, which can matter. ", "rates": "Harmonic transition-state theory, on the adsorbates' own modes less a saddle's lowest, with those under 50 cm⁻¹ raised to that, and ideal gases with their full entropy. There's no tunnelling, and equivalent paths count once. Diffusion and a molecule's landing in its adsorbed state are assumed to have no barrier. An atom joins or leaves a solid, with no barrier, as a bare adatom. On a flat face a lone one usually lies well above the solid, so the last ligand may leave more easily at a real step or island. A metal atom can also do so with one of the face's O, as at a kink, and in a further run with one halogen. Either can give etching, which may or may not be real. Where DFT's layers of a compound film's own elements, or of Al or Zn, gather into islands, atoms also pass straight between those and the solids, which can speed etching as well as growth, though a step's values are a lone adatom's. Other atoms first have to leave theirs.", "simulation": "Our own mean-field rate equations, with 15 sites a nm² and nothing fitted to measurements, ran from the clean face for up to 100 cycles. Residues can go on building up for thousands, so even a growth that isn't marked as still changing may later fall, or stop. By-products never return, one with a metal, Si or B but no C or H leaves no faster than its vapour pressure in that functional allows (where it isn't also a reactant, and the calculated solids and 100 Pa of O2 can make it up; RPBE's is often many powers of ten above the others', and can give false etching), and the face keeps its structure. In a cycle, residues stay on top and block the face, and a solid that their chemical potentials favour is only noted. The precursor was also run by itself, on the steps that all its cycles on this face share, and once more with its metal's carbides, nitrides, oxides and phosphides free to grow and one atomic layer of the film within reach. Any carbon of its own can also become graphite, with no barrier, in a third such run, and in no other. In those three its own O, and its N except on a nitride, are crowded as its other fragments are. No other solid has a surface of its own, so the model can miss the growth of an oxide that ends a real window. The cycles ended sooner only where they repeated exactly, or were very slow to integrate. Any others are marked as still changing if their deposit varied by over 5% plus 0.005 atoms a nm² in the last 30, unless they swing. A swing's mean can depend on the time steps. The metal and each calculated compound of the film's two elements can grow, with no barrier to nucleation or to mixing, though a bare metal atom reaches a compound only through its pure solid, and one atomic layer of the earlier film can react in each cycle, or in the whole of a reactant's run by itself. Many windows rest on that depth. Si or B that nothing takes up stays adsorbed, so its dose limits itself by assumption. Bare foreign adatoms that are under 1e-20 a site name no solid, unless the face also holds islands of them, or bare carbon chains.", "crowding": "A fragment's binding weakens as in DFT's layers of it, or of one with the same two or more atoms other than H, and steeply beyond the densest, which a small cell can make too sharp for a large ligand. Any other, and NH3, is raised by the layer's spreading pressure times its van der Waals footprint, and if it's volatile by at most its binding. Any attraction in DFT's layers is left out, unless single atoms gather into islands. A gas with a calculated vapour pressure counts as volatile above 1e-4 Pa, a sharp switch that can itself start or stop the growth. Only this cycle's own layers lend their curves, so another cycle on this face may crowd the same fragment differently. A molecule that may lie on top of the layer takes almost no room, so one that evaporates slowly can pile up past a layer. A metal complex's saddle is raised as its reactants are, and any other by the mean of its two sides. There are no hydrogen bonds between unlike species, so NH3 and H2O are hindered too much. In 5678 of our rev-vdW-DF2 calculations of a fragment or a saddle in a layer of another, made after this rule was chosen, the mean rise was 0.52 eV, and 0.80 eV by this rule, whose mean error was 0.50 eV (77% of the rises' mean size). 40% of those layers were of O, CO, Cl or F, and 75% on pure metals. A full layer can jam, since a step's products need their whole size in it, which can give a false lack of growth. Growth can be very sensitive to those sizes: making one residue 7% smaller cut one cycle's a hundredfold, and giving fragments that differ only in H their own sizes, in place of one, moved some onsets by over 200 K, in several functionals alike. The model also assumes that H crowds only H, that bare metal atoms crowd only each other, that a co-reactant's own O, N, halogen, Si, B, Al or Zn species crowd only each other (but for O beside a halide or oxide precursor), and that all the rest crowd each other. In DFT's layers those groups do crowd each other. The assumption stands in for a real layer's defects and for reactions on top of it, so the groups' amounts can add up to more than a real face holds. One further run has a single group."}, "checks_against_measurements": ["This model missed our pass mark against published processes (70% of each outcome right, and temperatures within 50 K, better than guessing their median and 75% in order). So did an earlier version, whose cases guided its changes. It ran at its own doses, on flat faces, and is fitted to no case, but wasn't built blind to any. Growth counted, self-limited or not, at any temperature that the paper tried, unless one foreign solid stayed favoured. The figures are rev-vdW-DF2's. Its new cases are too few for a pass. Of 6 processes that grew the metal, it grew it in 3, but all of those are just old cases with one more dose. In 6 that grew an oxide or a nitride, it grew no metal, but nothing else either. For 7 precursors, its temperatures of decomposition were a mean 219 K from the published ones (42% of the absolute temperature; +162 K with its sign), or 120 K (23%; +40 K) if their carbon can become graphite, against 85 K for guessing their median. Many of the published ones are only upper bounds, and one is disputed. On the old cases, which are no test of the changes, it grew the metal in 19 of the 24 that did (RPBE in 4, and rev-vdW-DF2 in 2 if every adsorbate crowds every other), and wrongly in 3 of the 11 that didn't. It was off by 78 K (16%; +58 K) in 18 lowest reported temperatures of growth, against 47 K for guessing, and by 267 K (50%; +255 K) in 8 of decomposition, or 126 K (24%; +37 K) with graphite, against 86 K. Temperatures outside 50 to 650 °C count as those ends, and without graphite 9 of the 15 precursors didn't decompose below 650 °C. Most of the processes that grew the metal burn the ligands of Ru, Rh or Ir, and none confirms the model's growth from a chloride, or of a silicide or an aluminide.", "Against the tabulated enthalpies of 26 whole reactions of 12 precursors (halides, carbonyls and RuO₄), for each molecule of precursor, the mean absolute error was 1.57 eV (47% of the mean size) in rev-vdW-DF2, 1.59 (47%) in r²SCAN+rVV10, 1.94 (57%) in optB88-vdW and 1.76 (52%) in RPBE. Every one was too far uphill in every method, so the methods' spread doesn't show this error. VASP repeated three of them in all but RPBE, and was a further 0.05 to 0.36 eV uphill (2% to 13% of the error). In rev-vdW-DF2, 93 differences between them of over 0.3 eV (5.1 on average) were 15% off, and 95% had the right sign. So rev-vdW-DF2 missed our pass mark (0.5 eV and 15%). For 3 that burn two precursors' ligands, the mean absolute error was 5.53 eV (8.9% of the mean size) in rev-vdW-DF2, 4.46 (7.1%) in r²SCAN+rVV10, 5.67 (9.1%) in optB88-vdW and 4.88 (7.8%) in RPBE. So rev-vdW-DF2 missed our pass mark (the same).", "Against 15 barriers of small molecules on Ru, Rh, Ir and NiAl, derived from measurements (three are those of functionals that match molecular beams, one of them RPBE), the mean absolute error was 0.41 eV (46% of the mean size) in rev-vdW-DF2, 0.50 (55%) in r²SCAN+rVV10, 0.35 (39%) in optB88-vdW and 0.16 (18%) in RPBE. On average rev-vdW-DF2 put the 7 from the gas 0.56 eV (77%) too low, the 5 splittings on the surface 0.29 eV (31%) too low and the 3 recombinations 0.28 eV (22%) too high. In rev-vdW-DF2, 29 differences between them of over 0.2 eV (0.87 on average) were 58% off, and 86% had the right sign. So rev-vdW-DF2 missed our pass mark (0.2 eV and 25%, with differences under 50% off and 85% right in sign). RPBE met it. Trends between faces are barely tested. No measured case had a halogen, a precursor or a large ligand, or was on Mo or a silicide.", "Against 9 binding energies of H, O and small molecules on Ru, Rh and Ir, derived from measurements, the mean absolute error was 0.33 eV (29% of the mean size) in rev-vdW-DF2, 0.49 (43%) in r²SCAN+rVV10, 0.33 (29%) in optB88-vdW and 0.29 (25%) in RPBE. In rev-vdW-DF2, all of them were too strong. RPBE's error is mostly that of NH₃ and two alkanes, which it binds too weakly or not at all. So rev-vdW-DF2 missed our pass mark (0.2 eV and 25%, with differences under 50% off and 85% right in sign). Trends between faces are barely tested. No measured case had a halogen, a precursor or a large ligand, or was on Mo or a compound."], "this_network": {"fragments": 58, "steps": {"with a saddle": 88, "with an estimated top": 5, "dropped, since a fragment of theirs falls apart by itself": 1}, "layers": 12}, "how_steps_are_given": "All are for the bare face, and count from reactants that lie apart, so crowding changes them. A rate is the constant times each reactant's coverage, and a landing's is for one site at its dose's pressure. The lists of fastest steps rank only scissions, chosen transfers and desorption, and not additions or most other reverse steps, which may be faster.", "cycle": {"simulation": "rev-vdW-DF2's at 300 °C", "outcome": "self-limited growth, with solid SiC favoured", "its last cycle's balance for each Nb atom, to two figures, without traces but with side reactions, which an endless supply of gas can make huge": "Nb(CH3)3Cl2(g) + 3 SiH4(g) → NbSi2(s) + 0.99 SiCl2(g) + 0.72 C2H4(g) + 0.76 C2H2(g) + 8.2 H2(g) + 0.054 CH4(g)", "route": "One closed route along that cycle's net flows, for one unit of NbSi2. Others run beside it, so its net reaction needn't be the balance. On balance this route takes up no H2.", "net": {"reaction": "Nb(CH3)3Cl2(g) + 3 SiH4(g) → NbSi2(s) + SiCl2(g) + 3/2 C2H2(g) + 9 H2(g)", "electronic energy, and free energy at 200, 300 and 400 °C with each gas at 1 bar, in eV": {"rev-vdW-DF2": [3.26, -1.62, -2.47, -3.33], "r²SCAN+rVV10": [4.27, -0.6, -1.45, -2.32], "optB88-vdW": [3.77, -1.11, -1.95, -2.82], "RPBE": [3.67, -1.2, -2.05, -2.92]}, "by_other_methods": {"about": "Enthalpy at 298 K, partly from measurement. The gases and the solid's free atoms are in each method, in Gaussians, with rev-vdW-DF2's vibrations. It has no spin–orbit coupling, whose lowering of a heavy atom would put deposition further downhill. No rate or simulation uses it. Against the tabulated enthalpies of 12 reductions of gaseous halides and oxides by H₂, the mean absolute error was 0.46 eV (20% of the mean size) in ωB97M-V, 0.55 (23%) in ωB97M(2) and 0.35 (15%) in CCSD(T). So ωB97M-V missed our pass mark (0.5 eV and 15%). On the 26 reactions by which the slabs' methods were checked, the mean absolute error was 0.72 eV (21% of the mean size) in ωB97M-V, 0.85 (25%) in ωB97M(2) and 0.32 (9.4%) in CCSD(T). On the 3 that burn ligands, the mean absolute error was 1.68 eV (2.7% of the mean size) in ωB97M-V, 1.68 (2.7%) in ωB97M(2) and 0.32 (2.1%) in CCSD(T) (on the 1 that gave a value). No scored case had Rh or Ir.", "enthalpy_at_25_°C_eV": {"CCSD(T)": 2.0, "ωB97M-V": 2.08, "ωB97M(2)": 2.29}}}, "doses": [{"dose": "Nb(CH3)3Cl2", "sum": "Nb(CH3)3Cl2(g) + 3 Si* → NbSi2(s) + SiCl2(g) + 3/2 C2H2(g) + 3 H2(g)", "steps": [{"step": "Nb(CH3)3Cl2(g) → Nb(CH3)3Cl2*", "rev-vdW-DF2": [-1.72, 0.0, 3.7, 3.7, 3.7], "r²SCAN+rVV10": [-1.68, 0.0, 3.7, 3.7, 3.7], "optB88-vdW": [-1.56, 0.0, 3.7, 3.7, 3.7], "RPBE": [0.41, 0.41, -9.9, -9.0, -8.2]}, {"step": "Nb(CH3)3Cl2* → Nb(CH3)2Cl2* + CH3*", "rev-vdW-DF2": [-1.55, 0.16, 11.4, 11.7, 11.9], "r²SCAN+rVV10": [-1.71, 0.17, 11.3, 11.7, 11.9], "optB88-vdW": [-1.53, 0.16, 11.4, 11.7, 11.9], "RPBE": [-1.63, 0.15, 11.6, 11.9, 12.1], "bonds_at_the_saddle": "Nb–C 3.10 Å", "log10_prefactor": 13.2}, {"step": "Nb(CH3)2Cl2* → Nb(CH3)Cl2* + CH3*", "note": "Its top isn't a converged saddle, but is held where a learned potential's was.", "rev-vdW-DF2": [-1.06, 0.02, 12.5, 12.6, 12.6], "r²SCAN+rVV10": [-1.36, 0.02, 12.5, 12.6, 12.6], "optB88-vdW": [-1.02, 0.01, 12.7, 12.7, 12.7], "RPBE": [-1.37, 0.01, 12.7, 12.7, 12.7], "log10_prefactor": 12.8}, {"step": "Nb(CH3)Cl2* → Nb(CH3)Cl* + Cl*", "rev-vdW-DF2": [-0.02, 0.52, 7.6, 8.5, 9.2], "r²SCAN+rVV10": [0.04, 0.71, 5.6, 6.9, 7.8], "optB88-vdW": [0.04, 0.55, 7.3, 8.3, 9.0], "RPBE": [-0.12, 0.46, 8.2, 9.1, 9.7], "bonds_at_the_saddle": "Nb–Cl 3.41 Å", "log10_prefactor": 13.1}, {"step": "Nb(CH3)Cl* → NbCl* + CH3*", "rev-vdW-DF2": [-0.58, 0.57, 7.2, 8.3, 9.0], "r²SCAN+rVV10": [-0.67, 0.68, 6.0, 7.3, 8.2], "optB88-vdW": [-0.57, 0.53, 7.6, 8.6, 9.3], "RPBE": [-0.64, 0.5, 7.9, 8.9, 9.5], "bonds_at_the_saddle": "Nb–C 3.50 Å", "log10_prefactor": 13.3}, {"step": "NbCl* → Nb* + Cl*", "rev-vdW-DF2": [0.78, 1.2, -0.6, 1.6, 3.2], "r²SCAN+rVV10": [0.58, 1.29, -1.5, 0.9, 2.6], "optB88-vdW": [0.82, 1.22, -0.8, 1.4, 3.0], "RPBE": [1.02, 1.38, -2.5, 0.1, 1.9], "bonds_at_the_saddle": "Nb–Cl 3.40 Å", "log10_prefactor": 12.2}, {"step": "CH3* → CH2* + H*", "times": "3", "rev-vdW-DF2": [0.09, 0.91, 4.4, 5.9, 6.9], "r²SCAN+rVV10": [0.06, 0.94, 4.1, 5.6, 6.7], "optB88-vdW": [0.11, 0.94, 4.1, 5.6, 6.7], "RPBE": [0.25, 0.93, 4.2, 5.7, 6.7], "bonds_at_the_saddle": "C–H 1.76 Å", "log10_prefactor": 13.9}, {"step": "CH2* → CH* + H*", "times": "3", "rev-vdW-DF2": [-0.16, 0.54, 8.4, 9.2, 9.8], "r²SCAN+rVV10": [-0.18, 0.64, 7.4, 8.4, 9.1], "optB88-vdW": [-0.17, 0.58, 8.0, 8.9, 9.5], "RPBE": [-0.1, 0.6, 7.8, 8.7, 9.4], "bonds_at_the_saddle": "C–H 1.62 Å", "log10_prefactor": 14.0}, {"step": "2 CH* → C2H2*", "times": "3/2", "rev-vdW-DF2": [0.37, 1.13, 1.4, 3.5, 5.0], "r²SCAN+rVV10": [0.37, 1.32, -0.6, 1.9, 3.6], "optB88-vdW": [0.4, 1.22, 0.5, 2.7, 4.3], "RPBE": [0.22, 1.16, 1.1, 3.3, 4.8], "bonds_at_the_saddle": "C–C 1.82 Å", "log10_prefactor": 13.4}, {"step": "C2H2* → C2H2(g)", "times": "3/2", "rev-vdW-DF2": [2.67, 2.67, -10.6, -5.8, -2.4], "r²SCAN+rVV10": [2.96, 2.96, -13.6, -8.3, -4.5], "optB88-vdW": [2.61, 2.61, -9.9, -5.2, -1.9], "RPBE": [2.07, 2.07, -4.2, -0.5, 2.1], "log10_prefactor": 17.8}, {"step": "Cl* + Si* → SiCl*", "rev-vdW-DF2": [0.1, 0.79, 4.6, 6.1, 7.1], "r²SCAN+rVV10": [0.1, 1.0, 2.4, 4.3, 5.5], "optB88-vdW": [0.16, 0.87, 3.8, 5.4, 6.5], "RPBE": [0.0, 0.83, 4.2, 5.8, 6.8], "bonds_at_the_saddle": "Si–Cl 2.62 Å", "log10_prefactor": 13.0}, {"step": "SiCl* + Cl* → SiCl2*", "rev-vdW-DF2": [0.88, 1.09, 1.5, 3.5, 4.9], "r²SCAN+rVV10": [0.96, 1.26, -0.4, 2.0, 3.6], "optB88-vdW": [0.76, 1.07, 1.7, 3.7, 5.1], "RPBE": [0.69, 0.96, 2.9, 4.7, 5.9], "bonds_at_the_saddle": "Si–Cl 2.34 Å", "log10_prefactor": 13.1}, {"step": "SiCl2* → SiCl2(g)", "rev-vdW-DF2": [2.05, 2.05, -4.3, -0.7, 1.8], "r²SCAN+rVV10": [2.34, 2.34, -7.4, -3.3, -0.4], "optB88-vdW": [2.02, 2.02, -4.0, -0.4, 2.0], "RPBE": [1.42, 1.42, 2.5, 4.9, 6.5], "log10_prefactor": 17.3}, {"step": "2 H* → H2*", "times": "3", "note": "Its top is the highest of several saddles.", "rev-vdW-DF2": [0.68, 1.35, -0.7, 1.9, 3.7], "r²SCAN+rVV10": [0.78, 1.51, -2.5, 0.4, 2.5], "optB88-vdW": [0.68, 1.31, -0.3, 2.2, 4.0], "RPBE": [0.61, 1.27, 0.1, 2.6, 4.3], "bonds_at_the_saddle": "H–H 0.77 Å", "log10_prefactor": 13.7}, {"step": "H2* → H2(g)", "times": "3", "rev-vdW-DF2": [0.23, 0.23, 13.0, 13.1, 13.1], "r²SCAN+rVV10": [0.3, 0.3, 12.4, 12.8, 13.1], "optB88-vdW": [0.16, 0.16, 13.0, 13.1, 13.1], "RPBE": [0.02, 0.02, 13.0, 13.1, 13.1], "log10_prefactor": 15.1}, {"step": "Nb* → Nb(s)", "reaction_energy_eV": {"rev-vdW-DF2": -0.3, "r²SCAN+rVV10": 0.05, "optB88-vdW": -0.34, "RPBE": -0.16}}, {"step": "1/2 Nb(s) + Si* → 1/2 NbSi2(s)", "times": "2", "reaction_energy_eV": {"rev-vdW-DF2": -0.68, "r²SCAN+rVV10": -0.78, "optB88-vdW": -0.56, "RPBE": -0.66}}]}, {"dose": "SiH4", "sum": "3 SiH4(g) → 6 H2(g) + 3 Si*", "steps": [{"step": "SiH4(g) → SiH4*", "times": "3", "rev-vdW-DF2": [-0.85, 0.0, 5.2, 5.1, 5.1], "r²SCAN+rVV10": [-0.91, 0.0, 5.2, 5.1, 5.1], "optB88-vdW": [-0.69, 0.0, 5.2, 5.1, 5.1], "RPBE": [-0.22, 0.0, 4.1, 3.8, 3.6]}, {"step": "SiH4* → SiH3* + H*", "times": "3", "rev-vdW-DF2": [-0.51, 0.03, 13.0, 13.1, 13.1], "r²SCAN+rVV10": [-0.61, 0.04, 13.0, 13.1, 13.1], "optB88-vdW": [-0.59, 0.05, 13.0, 13.0, 13.1], "RPBE": [-0.5, 0.04, 13.0, 13.1, 13.1], "bonds_at_the_saddle": "Si–H 1.98 Å", "log10_prefactor": 13.3}, {"step": "SiH3* → SiH2* + H*", "times": "3", "rev-vdW-DF2": [-0.4, 0.15, 12.4, 12.5, 12.6], "r²SCAN+rVV10": [-0.42, 0.2, 11.9, 12.1, 12.3], "optB88-vdW": [-0.23, 0.34, 10.4, 10.9, 11.2], "RPBE": [-0.38, 0.17, 12.2, 12.3, 12.5], "bonds_at_the_saddle": "Si–H 2.27 Å", "log10_prefactor": 13.9}, {"step": "SiH2* → SiH* + H*", "times": "3", "rev-vdW-DF2": [-0.38, 0.03, 13.0, 13.1, 13.1], "r²SCAN+rVV10": [-0.47, 0.01, 13.0, 13.1, 13.1], "optB88-vdW": [-0.39, 0.04, 13.0, 13.1, 13.1], "RPBE": [-0.31, 0.08, 12.7, 12.8, 12.8], "bonds_at_the_saddle": "Si–H 1.97 Å", "log10_prefactor": 13.3}, {"step": "SiH* → Si* + H*", "times": "3", "rev-vdW-DF2": [0.01, 0.75, 6.1, 7.4, 8.3], "r²SCAN+rVV10": [0.0, 0.91, 4.4, 6.0, 7.1], "optB88-vdW": [-0.05, 0.79, 5.7, 7.1, 8.1], "RPBE": [0.01, 0.77, 5.9, 7.2, 8.2], "bonds_at_the_saddle": "Si–H 1.95 Å", "log10_prefactor": 14.0}, {"step": "2 H* → H2*", "times": "6", "values": "as above"}, {"step": "H2* → H2(g)", "times": "6", "values": "as above"}]}]}, "competing_reactions": {"fastest_steps_of_each_reactant_and_ligand": {"Nb(CH3)3Cl2*": [{"step": "Nb(CH3)3Cl2* → Nb(CH3)2Cl2* + CH3*", "values": "as above"}, {"step": "Nb(CH3)3Cl2* → Nb(CH3)3Cl* + Cl*", "rev-vdW-DF2": [-0.61, 0.26, 10.9, 11.4, 11.7], "r²SCAN+rVV10": [-0.8, 0.27, 10.9, 11.3, 11.7], "optB88-vdW": [-0.46, 0.27, 10.9, 11.3, 11.7], "RPBE": [-0.93, 0.19, 11.7, 12.0, 12.3], "bonds_at_the_saddle": "Nb–Cl 3.38 Å", "log10_prefactor": 13.7}, {"step": "Nb(CH3)3Cl2* → Nb(CH2)(CH3)2Cl2* + H*", "rev-vdW-DF2": [-0.79, 0.49, 9.0, 9.7, 10.2], "r²SCAN+rVV10": [-0.95, 0.53, 8.6, 9.3, 9.9], "optB88-vdW": [-0.72, 0.5, 8.9, 9.6, 10.1], "RPBE": [-1.09, 0.51, 8.7, 9.5, 10.0], "bonds_at_the_saddle": "C–H 1.76 Å", "log10_prefactor": 14.0}, {"step": "Nb(CH3)3Cl2* → Nb(CH3)3Cl2(g)", "rev-vdW-DF2": [1.72, 1.72, 4.0, 7.0, 9.1], "r²SCAN+rVV10": [1.68, 1.68, 4.4, 7.4, 9.4], "optB88-vdW": [1.56, 1.56, 5.6, 8.4, 10.2], "RPBE": [-0.41, 0.0, 13.0, 13.1, 13.1], "log10_prefactor": 22.1}], "SiH4*": [{"step": "SiH4* → SiH3* + H*", "values": "as above"}, {"step": "SiH4* → SiH4(g)", "rev-vdW-DF2": [0.85, 0.85, 7.3, 8.8, 9.9], "r²SCAN+rVV10": [0.91, 0.91, 6.7, 8.3, 9.4], "optB88-vdW": [0.69, 0.69, 9.1, 10.3, 11.1], "RPBE": [0.22, 0.22, 13.0, 13.1, 13.1], "log10_prefactor": 16.3}, {"step": "SiH4* + Cl* → SiH3* + HCl*", "note": "Its top isn't a converged saddle, but is held where a learned potential's was.", "rev-vdW-DF2": [1.16, 1.42, -0.5, 2.1, 3.8], "r²SCAN+rVV10": [1.25, 1.47, -1.0, 1.6, 3.5], "optB88-vdW": [1.04, 1.39, -0.1, 2.3, 4.1], "RPBE": [0.85, 1.31, 0.7, 3.0, 4.7], "log10_prefactor": 14.5}], "H2*": [{"step": "H2* → H2(g)", "values": "as above"}, {"step": "H2* → 2 H*", "note": "Its top is the highest of several saddles.", "rev-vdW-DF2": [-0.68, 0.67, 6.6, 7.8, 8.7], "r²SCAN+rVV10": [-0.78, 0.73, 6.0, 7.3, 8.3], "optB88-vdW": [-0.68, 0.63, 7.0, 8.2, 9.1], "RPBE": [-0.61, 0.65, 6.8, 8.0, 8.9], "bonds_at_the_saddle": "H–H 0.77 Å", "log10_prefactor": 13.7}, {"step": "H2* + Cl* → HCl* + H*", "rev-vdW-DF2": [0.99, 1.32, 0.0, 2.3, 4.0], "r²SCAN+rVV10": [1.07, 1.41, -1.0, 1.5, 3.3], "optB88-vdW": [0.94, 1.3, 0.3, 2.5, 4.1], "RPBE": [0.74, 1.21, 1.2, 3.3, 4.8], "bonds_at_the_saddle": "H–H 1.06 Å, H–Cl 1.52 Å", "log10_prefactor": 13.9}], "CH3*": [{"step": "CH3* → CH2* + H*", "values": "as above"}, {"step": "CH3* → CH3(g)", "rev-vdW-DF2": [2.55, 2.55, -9.3, -4.8, -1.7], "r²SCAN+rVV10": [2.52, 2.52, -8.9, -4.5, -1.4], "optB88-vdW": [2.48, 2.48, -8.6, -4.2, -1.1], "RPBE": [2.03, 2.03, -3.7, -0.2, 2.3], "log10_prefactor": 17.7}]}, "the_precursor_alone": {"gases_given_off_less_taken_up_per_nm2": {"H2(g)": 12, "Nb(CH3)3Cl2(g)": -3.5, "C2H2(g)": 2.4, "HCl(g)": 0.98, "SiCl2(g)": 0.75, "NbCl4(g)": 0.12, "C2H4(g)": 0.086}, "left_on_each_nm2": {"SiCl*": 2.7, "CHC*": 1.9, "Cl*": 1.2, "C2*": 0.81, "Si*": 0.59, "SiCH3*": 0.14}, "one_of_its_routes": "3/7 NbSi2(s) + Nb(CH3)3Cl2(g) → 2/7 Nb5Si3(s) + 3/2 C2H2(g) + 3 H2(g) + 2 Cl*", "steps": [{"step": "Nb(CH3)3Cl2(g) → Nb(CH3)3Cl2*", "values": "as above"}, {"step": "Nb(CH3)3Cl2* → Nb(CH3)2Cl2* + CH3*", "values": "as above"}, {"step": "Nb(CH3)2Cl2* → Nb(CH3)Cl2* + CH3*", "values": "as above"}, {"step": "Nb(CH3)Cl2* → Nb(CH3)Cl* + Cl*", "values": "as above"}, {"step": "Nb(CH3)Cl* → NbCl* + CH3*", "values": "as above"}, {"step": "NbCl* → Nb* + Cl*", "values": "as above"}, {"step": "CH3* → CH2* + H*", "times": "3", "values": "as above"}, {"step": "CH2* → CH* + H*", "times": "3", "values": "as above"}, {"step": "2 CH* → C2H2*", "times": "3/2", "values": "as above"}, {"step": "C2H2* → C2H2(g)", "times": "3/2", "values": "as above"}, {"step": "2 H* → H2*", "times": "3", "values": "as above"}, {"step": "H2* → H2(g)", "times": "3", "values": "as above"}, {"step": "Nb* → Nb(s)", "values": "as above"}, {"step": "5/7 NbSi2(s) → 1/7 Nb5Si3(s) + Si*", "times": "2", "reaction_energy_eV": {"rev-vdW-DF2": 0.27, "r²SCAN+rVV10": 0.28, "optB88-vdW": 0.15, "RPBE": 0.23}}, {"step": "1/2 Nb(s) + Si* → 1/2 NbSi2(s)", "times": "2", "values": "as above"}]}, "by_thermodynamics": {"Nb(CH3)3Cl2": {"reaction": "5/6 NbSi2(s) + Nb(CH3)3Cl2(g) → 11/6 NbC(s) + 7/6 SiC(s) + 1/2 SiCl4(g) + 9/2 H2(g)", "electronic energy, and free energy at 200, 300 and 400 °C with each gas at 1 bar, in eV": {"rev-vdW-DF2": [-1.34, -3.97, -4.34, -4.73], "r²SCAN+rVV10": [-1.01, -3.64, -4.01, -4.39], "optB88-vdW": [-1.41, -4.04, -4.41, -4.79], "RPBE": [0.0, -2.62, -3.0, -3.38]}}, "SiH4": {"reaction": "SiH4(g) → Si(s) + 2 H2(g)", "electronic energy, and free energy at 200, 300 and 400 °C with each gas at 1 bar, in eV": {"rev-vdW-DF2": [-0.24, -0.74, -0.84, -0.94], "r²SCAN+rVV10": [-0.18, -0.69, -0.78, -0.88], "optB88-vdW": [-0.2, -0.7, -0.8, -0.9], "RPBE": [0.0, -0.51, -0.6, -0.7]}}, "H2": "none"}, "decomposition_in_the_gas": {"method": "Single points in Gaussian bases in our DFT code, on PBE0-D3(BJ) structures, for the single steps that a search with the learned potential OrbMol-v2 found likeliest. Saddles have transition-state theory's rates, and bonds that break without one a ceiling, from rejoining at every collision. Surfaces, chains and routes of several steps aren't counted, and can be far faster. Against 5 measured rates of silanes' and aluminium alkyls' eliminations at high pressure, the rates were off by a mean factor of 18.1 in ωB97M-V, 19.8 in PBE0-D3(BJ) and 86.0 in r²SCAN-D4. So ωB97M-V missed our pass mark (tenfold, with differences under 50% off and 85% right in sign). No transition metal's rate was checked, nor the slowing at low pressure. These rates aren't in the simulation.", "Nb(CH3)3Cl2": {"fastest_at_400_°C": "Nb(CH3)3Cl2 → Nb(CH3)2Cl2 + CH3", "doubts": ["The total lacks Nb(CH3)3Cl2 → Nb(CH3)Cl2 + C2H6, which has no rate but may be faster."], "log10 of a ceiling on the calculated channels' forward rate per second at 200, 300 and 400 °C": {"ωB97M-V": [-1.5, 2.0, 4.1], "PBE0-D3(BJ)": [-1.5, 2.0, 4.1], "r²SCAN-D4": [-1.4, 2.1, 4.1], "ωB97M(2)": [-2.2, 1.2, 3.6], "CCSD(T)": [-1.9, 1.4, 3.7]}}, "SiH4": {"fastest_at_400_°C": "SiH4 → SiH2 + H2", "doubts": ["This molecule is one of the check's. At 837 °C and high pressure, ωB97M-V's rate for single molecules is 7.4 times too slow."], "log10 of the calculated channels' forward rate per second at 200, 300 and 400 °C": {"ωB97M-V": [-13.9, -9.4, -6.3], "PBE0-D3(BJ)": [-14.8, -10.2, -6.9], "r²SCAN-D4": [-15.2, -10.5, -7.2], "ωB97M(2)": [-14.9, -10.2, -7.0], "CCSD(T)": [-14.4, -9.8, -6.7]}}, "H2": {"fastest_at_400_°C": "H2 → 2 H", "log10 of a ceiling on the calculated channels' forward rate per second at 200, 300 and 400 °C": {"ωB97M-V": [-39.8, -31.6, -25.8], "PBE0-D3(BJ)": [-38.0, -30.1, -24.5], "r²SCAN-D4": [-39.4, -31.3, -25.6], "ωB97M(2)": [-39.8, -31.6, -25.8], "CCSD(T)": [-40.2, -31.9, -26.1]}}}}, "simulated_growth": {"about": "Simulated every 25 °C. Growth is the metal's atoms a nm² in the last cycle, and counts from 0.15. That deposit may then still be changing, by tenfold or more. What one reactant deposits otherwise is named at about that share, and etching is a net loss of the metal. Such rates assume an endless supply of gas. Self-limited growth needn't be saturated, since the cycle may clear the residues that stop a reactant by itself. A window is where growth is self-limited, the metal's share of the deposit is within 9 at.% of the film's, the precursor doesn't go on depositing with its residues, and no foreign solid is named. One is named only if it's favoured at the end of every dose (in unlimited growth, of the precursor's), among the elements and the incomplete set of compounds, nearly all binary, that were calculated. The face also has to hold over one atom a nm² of each of its foreign elements, even if only in whole ligands, so a solid may be favoured within a window too. Of several, the one that gains most for each of its atoms is named, though another may be more stable. All four functionals put every checked deposition from a halide, a carbonyl or RuO4 too far uphill, by about half of its enthalpy's mean size, so a lack of growth, or etching, may be false even where they agree.", "doubt": "Any metal from the precursor by itself grows at this compound face's rates, though it would soon cover the face, so such growth may be false. The precursor's carbon has no sink in the model's main runs, so any that stays shuts the face, and limits the growth by assumption. A lack of deposition by the precursor alone, or a window's upper end, is therefore no sign that it's stable. Near or below the simulated amounts of Si*, DFT's layers rebuild the face or react, so their saturation is unsure, and a real face may go on reacting. Whether rev-vdW-DF2 has a window rests on which adsorbates are assumed to crowd each other.", "rev-vdW-DF2": {"Nb in a cycle": [0.086, 0.037, 0.19, 0.39, 0.71, 1.2, 2.6], "Si in a cycle": [0.17, 0.074, 0.38, 0.77, 1.4, 2.5, 5.1], "Nb from the precursor alone, with no sink for its carbon": [0, 0.017, 0.015, 0.03, 0, 0.0051, 0.0069], "the same if its residues can form solids": [0, 0.017, 0.025, 0.038, 0.15, 0.45, 1.3], "Nb from the precursor alone, if its residues can form solids, and its carbon graphite, with no barrier": [0, 0.017, 0, 0.019, 0.2, 1.1, 4.1], "still_changing_in_the_last_cycle": "50 °C", "earlier_cycles_that_did_grow_where_the_last_doesn't,_if_ten_or_more": {"175 °C": 22}, "C left in broken ligands by its first dose": [5.2, 6.1, 6.7, 6.9, 6.8, 6.3, 5.5], "at_100_°C_where_the_cycles_give_no_growth": {"left_on_each_nm2": {"Si*": 10, "NbCl*": 4.4, "H*": 2.4, "CH3*": 0.31}, "most_limiting_step": "Nb(CH3)* → Nb* + CH3*, in the dose and purge of SiH4. Its barrier on the bare face is 0.56 eV. Made ten times faster both ways, it raises the growth a few cycles later from 0.086 to 0.22, the most of 20 tried that pile up no residue. It makes a bare adatom, which real growth may not need."}}, "r²SCAN+rVV10": {"°C": [100, 150, 200, 250, 300, 350, 400], "Nb in a cycle": [0, 0.16, 0.12, 0.6, 1.4, 1.9, 2.0], "Si in a cycle": [0.0073, 0.32, 0.23, 1.2, 2.8, 3.7, 4.1], "Nb from the precursor alone, with no sink for its carbon": [0, 0.01, 0, 0.013, 0.018, 0, 0], "the same if its residues can form solids": [0, 0.01, 0, 0.026, 0.024, 0.073, 0.26], "Nb from the precursor alone, if its residues can form solids, and its carbon graphite, with no barrier": [0, 0.01, 0, 0.021, 0.0096, 0.13, 0.66], "earlier_cycles_that_did_grow_where_the_last_doesn't,_if_ten_or_more": {"200 °C": 18}, "C left in broken ligands by its first dose": [4.7, 5.1, 5.6, 6.7, 6.6, 6.5, 6.2], "at_125_°C_where_the_cycles_give_no_growth": {"left_on_each_nm2": {"Si*": 7.8, "NbCl*": 4.7, "H*": 3.4, "SiH*": 0.95}, "most_limiting_step": "NbCl* → Nb* + Cl*, in the dose and purge of SiH4. Its barrier on the bare face is 1.29 eV. Made ten times faster both ways, it raises the growth a few cycles later from 0.029 to 0.15, the most of 24 tried that pile up no residue. It makes a bare adatom, which real growth may not need."}}, "optB88-vdW": {"°C": [100, 150, 200, 250, 300, 350, 400], "Nb in a cycle": [0.28, 0.014, 0.08, 0.18, 0.45, 0.77, 1.7], "Si in a cycle": [0.56, 0.028, 0.16, 0.37, 0.9, 1.5, 3.4], "Nb from the precursor alone, with no sink for its carbon": [0, 0.019, 0.009, 0.02, 0, 0, 0], "the same if its residues can form solids": [0, 0.019, 0.023, 0.024, 0.083, 0.23, 0.66], "Nb from the precursor alone, if its residues can form solids, and its carbon graphite, with no barrier": [0, 0.019, 0.015, 0.022, 0.15, 0.73, 2.5], "still_changing_in_the_last_cycle": "50 °C", "earlier_cycles_that_did_grow_where_the_last_doesn't,_if_ten_or_more": {"50 °C": 10, "150 °C": 10}, "C left in broken ligands by its first dose": [4.6, 5.6, 6.5, 7.0, 6.7, 6.1, 5.5], "at_50_°C_where_the_cycles_give_no_growth": {"left_on_each_nm2": {"H*": 4.6, "CH3*": 4.3, "SiH*": 3.7, "NbCl*": 0.93}}}, "RPBE": {"°C": [100, 150, 200, 250, 300, 350, 400], "Nb in a cycle": [0, 0, 0, 0, 0, 0, 0], "Si in a cycle": [0, 0, 0, 0, 0, 0, 0], "Nb from the precursor alone, with no sink for its carbon": [0, 0, 0, 0, 0, 0, 0], "Nb from the precursor alone, if its residues can form solids, and its carbon graphite, with no barrier": [0, 0, 0, 0, 0, 0, 0], "C left in broken ligands by its first dose": [0, 0, 0, 0, 0, 0, 0], "at_400_°C_where_the_cycles_give_no_growth": {"left_on_each_nm2": {"Si*": 16}, "most_limiting_step": "Nb(CH3)3Cl2* → Nb(CH3)3Cl* + Cl*, in the dose and purge of Nb(CH3)3Cl2. Its barrier on the bare face is 0.19 eV. Made ten times faster both ways, it raises the growth a few cycles later from 3.1e-08 to 1e-07, the most of 28 tried that pile up no residue."}}, "rev-vdW-DF2, if every adsorbate crowds every other": {"50 to 75 °C": "no growth of NbSi2", "100 °C": "no growth of NbSi2, with solid SiC favoured", "225 to 275 °C": "no growth of NbSi2", "300 to 650 °C": "no growth of NbSi2; the precursor by itself deposits more if its residues can form NbC"}, "rev-vdW-DF2, if a metal atom can join or leave the film with one halogen, as at a kink": {"50 °C": "self-limited growth, off the film's composition", "100 to 125 °C": "self-limited growth, with solid SiC favoured", "150 °C": "no growth of NbSi2, with solid SiC favoured", "175 to 325 °C": "self-limited growth, with solid SiC favoured", "350 to 425 °C": "self-limited growth, with solid SiC favoured; the precursor by itself deposits more if its residues can form NbC", "450 to 525 °C": "self-limited growth, with solid C favoured; the precursor by itself deposits more if its residues can form NbC", "550 to 625 °C": "self-limited growth, with solid SiC favoured; the precursor by itself deposits more if its residues can form NbC", "650 °C": "self-limited growth; the precursor by itself deposits more if its residues can form NbC"}}, "one_simulated_cycle": {"about": "Only the largest amounts are given.", "doses": [{"dose": "Nb(CH3)3Cl2", "gases_given_off_less_taken_up": {"H2(g)": 2.5, "Nb(CH3)3Cl2(g)": -0.71, "SiCl2(g)": 0.7, "C2H2(g)": 0.38, "C2H4(g)": 0.008}, "left_after_its_purge": {"Si*": 14, "CHC*": 3.8, "C2*": 0.068}, "change_in_solids": {"NbSi2(s)": 0.71}}, {"dose": "SiH4", "gases_given_off_less_taken_up": {"H2(g)": 4.1, "SiH4(g)": -2.1, "C2H4(g)": 0.084, "C2H2(g)": 0.072, "CH4(g)": 0.0095, "SiCl2(g)": 0.0075}, "left_after_its_purge": {"Si*": 16, "CHC*": 3.6, "C2*": 0.084}, "change_in_solids": {}}, {"dose": "H2", "gases_given_off_less_taken_up": {"H2(g)": -0.75, "C2H4(g)": 0.42, "C2H2(g)": 0.083, "CH4(g)": 0.028}, "left_after_its_purge": {"Si*": 16, "CHC*": 3.1}, "change_in_solids": {}}]}, "simulated_window_up_to_400_°C": {"rev-vdW-DF2": "none", "r²SCAN+rVV10": "150 °C", "optB88-vdW": "none", "RPBE": "none", "agreement": "The functionals disagree on whether there is one.", "rev-vdW-DF2, if every adsorbate crowds every other": "125 to 200 °C", "rev-vdW-DF2, if a metal atom can join or leave the film with one halogen, as at a kink": "75 °C", "what the precursor's own deposition leaves of each window if its carbon can also become graphite with no barrier": {"r²SCAN+rVV10": "150 °C"}, "self-limited growth, without the window's other conditions": {"rev-vdW-DF2": "125 and 200 to 400 °C", "RPBE": "none"}}}